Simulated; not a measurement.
{"what": "The least recoil energy that knocks S off a surface, as in sputtering and in the ion step of plasma atomic layer etching", "surface": "bare Mo(100), then modified (added S: 12 in the cell, or 15.2 per nm²)", "kick": "It's given to the S atom, along the outward normal.", "series": "Other records change the material, its ending, the modifier, its coverage, the kicked atoms or the angle.", "method": "Born–Oppenheimer molecular dynamics in plane-wave PAW DFT, with r²SCAN in VASP, a cutoff of 400 eV and no dipole correction. It has a shifted 2×2 mesh, Gaussian smearing of 0.2 eV, whose free energy it follows, and the PAW files Mo and S.", "search": "The kicked atoms are given one common velocity, and the rest start still, at 0 K. Velocity Verlet moves them on VASP's forces, with no thermostat and a time step that keeps each move under about 0.1 Å. As bonds stretch, the electrons are solved again from spin-polarised starts, and a lower state is taken. A trial near the threshold then goes back to about where that state became the lower. The energy that it still gains is added to the outward motion of the kicked atoms and their ligands. A trial ends once the leading atom has turned back, or has come clear, with whatever it carries, by 2.5 Å more than the covalent radii's sum and at least 4 Å, or by 0.8 Å less once it's over the whole slab and pulled by under 0.2 eV/Å. One that does neither in 1.6 ps or 700 steps, or that nears the slab's next image, counts as not leaving. One that is clear counts as leaving if it has energy to spare. That is its kinetic energy along the normal, less the binding that remains and the numerical drift of the total energy, of which a hot molecule, or one with atoms that weren't kicked, is charged only its rise's share. The binding comes from the slab and the fragment calculated apart, each neutral and as it stands. Kicks are tried until one that takes it off and one that doesn't lie within 6%. That assumes that a stronger kick never does less, which can fail where the atom runs into others or can take them with it. Where that seemed likely, a weaker kick was tried too.", "limits": "This is one site and one direction, and counts only the first flight. What leaves is taken to be neutral, and the electrons stay in their lowest state that was found. Their total spin is free to change, which a real flight may be too quick for, and would then cost more. There are no vibrations, which would spread the threshold, and no spin–orbit coupling, which would lower it for a heavy open-shell atom. It isn't the ion energy at which sputtering begins, since an ion passes on only part of its energy, and that has to be turned outwards.", "check_against_measurements": "Three thresholds in r²SCAN were checked against electron-beam damage. A threshold's largest part is the energy to free an atom, which was checked by 24 elements' cohesive energies, without zero-point or spin–orbit terms. In r²SCAN those are a mean of 0.36 eV (6%) off, and the differences between elements 0.51 eV (25%), of which 94% have the right sign. The three thresholds meet the marks that were set beforehand, but those differences miss theirs, of 20%, so a comparison between elemental solids is rough. Its bonds to other elements weren't checked.", "slab": "Mo₅₆S₁₂, over 79 Å². The slab was cut from the bulk crystal, with 7 atomic layers. The lowest 2 are held at the bulk's places. The modified layer is the lowest, in r²SCAN+rVV10 in our DFT code, of those that learned potentials proposed after 18,281 trial structures. A plasma leaves a layer that is less ordered, and often thicker. Its lattice is r²SCAN+rVV10's, from our DFT code. Its free atoms were relaxed in r²SCAN in VASP, to a largest force of 0.03 eV/Å.", "threshold_in_r²SCAN": {"eV": 6.2, "between_eV": [6.033, 6.365], "found": "as the middle of those two kicks, to within 2.7%", "the_S_leaves_just_above_it_as": "S", "ratio_to_the_frozen_removal_energy": 1.04}, "the_kicked_atoms": {"about": "In r²SCAN, before the kick. Bonds are judged by distance, up to 1.25 times the covalent radii's sum, but none is counted between a compound's cations, and only one for an H on a non-metal. Bader's charges scatter by about 0.1 e between like atoms.", "kicked_mass_Da": 32.1, "depth_of_the_S_under_the_highest_atom_Å": 0.0, "bonds_to_the_rest_Å": {"S–Mo": [2.38, 2.38, 2.44]}, "Bader_charges_e": {"the_kicked_S": -0.62, "mean_of_the_atoms_that_hold_it": {"Mo": 0.78}}}, "frozen_removal_energy": {"about": "The energy to take the kicked atoms far away with every atom frozen, theirs and the slab's, as single points on the r²SCAN structure. The slab and the free atoms are each neutral, and each the lowest that a few starting spins led to. The other methods start from r²SCAN's electronic states, and only rVV10 has long-range dispersion. Nothing relaxes, so it's more than a desorption energy.", "eV": {"r²SCAN": 5.96, "r²SCAN+rVV10": 6.17, "PBEsol": 6.54, "RPBE": 5.41}, "the_methods": "agree that it costs energy", "spread_eV": 1.13, "spread_%_of_r²SCAN's": 18.9, "moments_in_r²SCAN_μB": {"free S": 2, "the slab that is left": 0.01}}, "trials_in_r²SCAN": [{"kick_eV": 6.033, "outcome": "the S turned back", "after_fs": 227, "steps_calculated": 67, "highest_rise_Å": 2.65, "gained_by_changes_of_spin_state_eV": 0.01, "drift_of_the_total_energy_%_of_the_kick": 0.3}, {"kick_eV": 6.365, "outcome": "S leaves", "after_fs": 103, "steps_calculated": 36, "highest_rise_Å": 2.83, "kinetic_energy_along_the_normal_eV": 0.32, "binding_that_remains_eV": 0.17, "spare_eV": 0.13, "gained_by_changes_of_spin_state_eV": 0.03, "drift_of_the_total_energy_%_of_the_kick": 0.3}, {"kick_eV": 8.638, "outcome": "S leaves", "after_fs": 59, "steps_calculated": 35, "highest_rise_Å": 2.93, "kinetic_energy_along_the_normal_eV": 2.68, "binding_that_remains_eV": 0.14, "spare_eV": 2.54, "gained_by_changes_of_spin_state_eV": 0.02, "drift_of_the_total_energy_%_of_the_kick": 0.0}], "the_slowest_flight_that_left": {"about": "In r²SCAN, after the kick of 6.365 eV. The rise, the kinetic energy and the pull are along the normal, for the centre of mass of the kicked atoms with any ligands that hung on them, less any that have broken away. Their moment is that within the PAW spheres, which hold only part of it.", "columns": ["fs", "rise_Å", "kinetic_energy_eV", "the_cell's_potential_energy_eV", "pull_back_eV_per_Å", "moment_μB"], "rows": [[8.87, 0.53, 4.99, 1.37, 4.03, 0.0], [19.84, 1.05, 2.84, 3.44, 3.83, 0.0], [35.14, 1.57, 1.3, 4.87, 1.85, 0.69], [56.75, 2.07, 0.67, 5.43, 0.81, 0.94], [82.22, 2.52, 0.41, 5.72, 0.39, 1.01]], "hardest_pull_eV_per_Å": 4.19, "at_a_rise_of_Å": 0.7, "as_S_comes_clear": {"angle_from_the_normal_deg": 29, "kinetic_energy_of_its_sideways_motion_eV": 0.1, "kinetic_energy_of_the_slab_eV": 0.16, "largest_move_of_an_atom_of_the_slab_Å": 0.16}}, "least_energy_of_a_particle_that_could_give_the_kick": {"about": "By the kinematics of one elastic head-on collision, from the r²SCAN threshold. They hold only for one direct hit from behind the atom, as by an electron that has crossed a thin foil, and aren't thresholds for a plasma's ions.", "an_ion_eV": {"He": 15.7, "Ne": 6.54, "Ar": 6.27, "Kr": 7.74, "Xe": 9.82}, "an_electron_keV": 83.7}, "tests_of_the_method": {"The frozen removal energy in r²SCAN on a shifted 4×4 mesh": {"eV": 5.93, "difference_eV": -0.02, "difference_%": -0.4}}, "structure": {"about": "In Å, with atoms counted from 0.", "cell": [[8.893, 0.0, 0.0], [0.0, 8.893, 0.0], [0.0, 0.0, 26.0]], "symbols": ["Mo", "Mo", "Mo", "Mo", "Mo", "Mo", "Mo", "Mo", "Mo", "Mo", "Mo", "Mo", "Mo", "Mo", "Mo", "Mo", "Mo", "Mo", "Mo", "Mo", "Mo", "Mo", "Mo", "Mo", "Mo", "Mo", "Mo", "Mo", "Mo", "Mo", "Mo", "Mo", "Mo", "Mo", "Mo", "Mo", "S", "S", "Mo", "Mo", "Mo", "Mo", "Mo", "Mo", "Mo", "Mo", "Mo", "Mo", "Mo", "Mo", "Mo", "Mo", "Mo", "Mo", "Mo", "Mo", "Mo", "Mo", "S", "S", "S", "S", "S", "S", "S", "S", "S", "S"], "positions": [[0.0, 2.223, 2.0], [2.223, 4.446, 2.0], [0.0, 6.67, 2.0], [2.223, 0.0, 2.0], [4.446, 2.223, 2.0], [6.67, 4.446, 2.0], [4.446, 6.67, 2.0], [6.67, 0.0, 2.0], [0.0, 0.0, 3.572], [2.223, 2.223, 3.572], [0.0, 4.446, 3.572], [2.223, 6.67, 3.572], [4.446, 0.0, 3.572], [6.67, 2.223, 3.572], [4.446, 4.446, 3.572], [6.67, 6.67, 3.572], [0.001, 6.669, 5.12], [2.224, -0.001, 5.12], [-0.004, 2.227, 5.134], [2.22, 4.45, 5.135], [0.007, 4.44, 6.689], [2.23, 6.663, 6.689], [-0.003, 0.003, 6.707], [2.22, 2.226, 6.707], [0.029, 2.194, 8.313], [2.252, 4.417, 8.313], [-0.018, 6.687, 8.151], [2.205, 0.018, 8.151], [-0.088, 0.088, 10.092], [2.135, 2.311, 10.092], [0.04, 4.407, 9.773], [2.263, 6.63, 9.773], [-0.666, 5.109, 12.447], [1.56, -1.558, 12.447], [-0.272, 2.495, 11.826], [1.951, 4.718, 11.827], [-2.201, 4.424, 10.673], [-0.234, 0.234, 12.599], [4.447, 11.115, 5.12], [6.67, 4.445, 5.12], [4.443, 6.673, 5.134], [6.666, 8.896, 5.134], [4.453, 8.886, 6.689], [6.676, 11.109, 6.689], [4.443, 4.449, 6.707], [6.666, 6.673, 6.707], [4.475, 6.641, 8.313], [6.698, 8.864, 8.313], [4.429, 11.133, 8.151], [6.652, 4.464, 8.151], [4.358, 4.534, 10.092], [6.581, 6.758, 10.092], [4.486, 8.853, 9.773], [6.709, 11.076, 9.773], [3.781, 9.556, 12.447], [6.007, 2.889, 12.447], [4.175, 6.941, 11.826], [6.397, 9.165, 11.827], [3.348, 7.768, 13.964], [6.436, 6.903, 12.599], [4.213, 4.68, 12.599], [1.123, -3.346, 13.963], [8.915, 6.647, 10.675], [1.989, 2.457, 12.599], [-1.098, 3.321, 13.964], [4.469, 11.093, 10.675], [2.245, -0.022, 10.673], [5.569, 9.993, 13.963]], "held_atoms": [0, 1, 2, 3, 4, 5, 6, 7, 8, 9, 10, 11, 12, 13, 14, 15], "kicked_atoms": [58], "direction_of_the_kick": [0, 0, 1], "moves_of_over_0.2_Å_by_the_end_of_the_trial_at_6.365_eV": {"S 58": [-0.43, 0.43, 2.83]}}, "run_times": ["r²SCAN relaxation in VASP (68 atoms): 1,729 s on 32 vCPUs (AMD EPYC).", "single point in VASP (r²SCAN), 6 runs (67 to 68 atoms): 379 to 1,450 s each on 32 vCPUs (AMD EPYC, Intel Xeon).", "single points of a free atom or molecule in VASP, in several spin states (r²SCAN) (1 atoms): 117 s on 16 vCPUs (AMD EPYC).", "a leg of a r²SCAN trajectory in VASP, 10 runs (68 atoms): 1,558 to 6,740 s each on 32 vCPUs (AMD EPYC, Intel Xeon).", "single points in VASP (r²SCAN, r²SCAN+rVV10, PBEsol, RPBE), 2 runs (67 to 68 atoms): 468 to 531 s each on 32 vCPUs (AMD EPYC).", "single points of a free atom or molecule in VASP, in several spin states (r²SCAN, r²SCAN+rVV10, PBEsol, RPBE) (1 atoms): 101 s on 16 vCPUs (AMD EPYC).", "r²SCAN single point in VASP, with Bader's charges by critic2 (68 atoms): 445 s on 32 vCPUs (Intel Xeon)."]}